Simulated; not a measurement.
{"material": "amorphous Hf₀.₇Al₀.₃O₁.₈₅ on GaAs", "family": "amorphous insulators on silicon, germanium and other cubic channels", "design": {"channel": "GaAs", "host": "Hf", "guest": "Al", "share": 0.3, "nitrogen": 0}, "what": "one cell of amorphous Hf₀.₇Al₀.₃O₁.₈₅", "formula": "Al12Hf28O74", "method": "Quenched from the melt with the learned potential PET-MAD, which also gave the vibrations, and relaxed with its cell in r²SCAN (our DFT code). The gap with vibrations is from one snapshot, so its difference from the gap at rest is noisy. A gap is at Γ. It passes over one filled level for every 20 anions, and up to as many empty ones that are spread over fewer than ten atoms. The optical permittivity is from r²SCAN in VASP.", "check_against_measurements": {"summary": "This method failed its check, against internal photoemission from one group on 12 channels and photoemission from seven groups on silicon. Between channels, a change in the insulator's conduction edge over the channel's valence edge was 0.68 eV off (root mean square), where 0.5 was allowed and predicting no change gives 0.70. A change of insulator was 0.69 eV off for electrons, against 0.64, and 0.87 for holes, against 0.92. Without silica, both were about twice as far off as predicting no change. Against internal photoemission, the conduction edges of insulators other than silica lay 0.5 eV too low on silicon, on average, and 0.5 eV too high on germanium. Barriers for holes were 0.7 eV too high on average, and Al₂O₃'s and HfO₂'s on silicon 0.9 to 2.3 eV too high. Nine of the alloy channels weren't compared, SiGe among them. The channel's gap, which the barrier for electrons subtracts, is unchecked, as are the density, the permittivity and the bonds.", "properties": {}}, "caveats": ["By our own rule, a cell is partly crystallised if its cations' strongest Bragg peak is over half a perfect crystal's. Glassy ones have 0.15 to 0.4 of it, and some lie between.", "The hybrid's gaps of these glasses can miss those of real films by about 2 eV either way. Silica's is 9.9 eV against a measured 8.9 (Afanas'ev and Stesmans, 2000)."], "quench_ps": 13.8, "partly_crystallised": false, "density_g_cm3": 7.536, "optical_permittivity_zz": 3.774, "gap_ev": {"r2scan": 4.39, "hse06": 5.488, "dielectric_dependent_pbe0": 6.4, "dielectric_dependent_pbe0_with_vibrations": 5.929}, "cations": {"Al": {"anions_around": 4.25, "median_bond_angstrom": 1.782}, "Hf": {"anions_around": 6.607, "median_bond_angstrom": 2.119}}, "largest_force_left_ev_angstrom": 0.018, "structure_from_learned_potential": {"lattice_angstrom": [[11.292, 0.0, 0.0], [0.0, 11.292, 0.0], [0.0, 0.0, 11.292]], "sites_fractional": [["O", 0.7254, 0.2926, 0.2436], ["O", 0.289, 0.9547, 0.1613], ["O", 0.1308, 0.3225, 0.6651], ["Hf", 0.3873, 0.0778, 0.0574], ["Al", 0.3795, 0.3338, 0.9016], ["O", 0.4792, 0.1033, 0.5703], ["O", 0.9744, 0.0592, 0.6953], ["Hf", 0.8954, 0.3336, 0.1922], ["Hf", 0.0101, 0.9045, 0.6037], ["O", 0.5453, 0.6604, 0.4205], ["Al", 0.3965, 0.6388, 0.4651], ["O", 0.7839, 0.5057, 0.8388], ["O", 0.9623, 0.9231, 0.9864], ["Al", 0.4658, 0.391, 0.3811], ["Hf", 0.4297, 0.5707, 0.116], ["Al", 0.6367, 0.5618, 0.33], ["Hf", 0.8643, 0.6017, 0.6992], ["O", 0.1389, 0.7721, 0.5532], ["Hf", 0.8375, 0.853, 0.3355], ["O", 0.0372, 0.2727, 0.8578], ["O", 0.3712, 0.9564, 0.7139], ["O", 0.3156, 0.7095, 0.3512], ["Hf", 0.2873, 0.3851, 0.5939], ["Hf", 0.0419, 0.0729, 0.3493], ["O", 0.9648, 0.6871, 0.046], ["O", 0.5504, 0.8501, 0.5955], ["O", 0.211, 0.1052, 0.757], ["Al", 0.6339, 0.7405, 0.5207], ["O", 0.3955, 0.2522, 0.3749], ["Hf", 0.0099, 0.39, 0.5336], ["O", 0.9625, 0.7504, 0.4093], ["O", 0.9081, 0.182, 0.311], ["O", 0.7125, 0.9983, 0.6635], ["O", 0.0381, 0.6485, 0.7371], ["O", 0.3934, 0.484, 0.4883], ["Hf", 0.8674, 0.3386, 0.8849], ["Hf", 0.8232, 0.1412, 0.6486], ["O", 0.6109, 0.4276, 0.3995], ["O", 0.2547, 0.9227, 0.3828], ["O", 0.0862, 0.6273, 0.2702], ["O", 0.1718, 0.3936, 0.4447], ["O", 0.9159, 0.9778, 0.4483], ["O", 0.2884, 0.7571, 0.7942], ["Hf", 0.1172, 0.2344, 0.0187], ["O", 0.2564, 0.61, 0.1016], ["O", 0.3912, 0.3324, 0.7404], ["O", 0.7171, 0.1693, 0.5039], ["O", 0.4127, 0.1766, 0.9012], ["O", 0.7526, 0.0829, 0.074], ["O", 0.1463, 0.607, 0.9178], ["Hf", 0.6078, 0.3473, 0.1119], ["Hf", 0.1036, 0.449, 0.8125], ["O", 0.6961, 0.8552, 0.4366], ["O", 0.228, 0.3668, 0.9266], ["Hf", 0.0818, 0.5573, 0.0947], ["O", 0.7041, 0.8979, 0.9266], ["O", 0.959, 0.2254, 0.5526], ["O", 0.1952, 0.0652, 0.9788], ["O", 0.4245, 0.6666, 0.9626], ["Al", 0.2725, 0.695, 0.9487], ["Hf", 0.3978, 0.8662, 0.2677], ["O", 0.9432, 0.401, 0.3617], ["Al", 0.1017, 0.1566, 0.6487], ["O", 0.8414, 0.7182, 0.8539], ["O", 0.6806, 0.0569, 0.3168], ["O", 0.5242, 0.9543, 0.1322], ["O", 0.9445, 0.4306, 0.7137], ["O", 0.8936, 0.5151, 0.17], ["O", 0.2863, 0.2034, 0.5773], ["O", 0.7546, 0.3917, 0.0301], ["O", 0.1281, 0.0481, 0.5252], ["O", 0.9831, 0.4736, 0.9552], ["Hf", 0.1051, 0.9522, 0.0971], ["Hf", 0.3228, 0.0869, 0.4448], ["Hf", 0.9259, 0.5803, 0.3459], ["Hf", 0.1448, 0.7758, 0.3735], ["O", 0.9353, 0.2526, 0.0432], ["O", 0.1023, 0.3752, 0.16], ["Al", 0.4323, 0.8094, 0.7006], ["Hf", 0.2458, 0.3201, 0.2696], ["O", 0.0924, 0.8781, 0.7669], ["Al", 0.2093, 0.6857, 0.671], ["O", 0.468, 0.9848, 0.379], ["Al", 0.7586, 0.1857, 0.3552], ["O", 0.1765, 0.8222, 0.9824], ["O", 0.9193, 0.5499, 0.5274], ["O", 0.7743, 0.2341, 0.7815], ["Al", 0.8122, 0.948, 0.0338], ["Hf", 0.0182, 0.7591, 0.886], ["O", 0.8738, 0.8169, 0.6594], ["Hf", 0.808, 0.5901, 0.9975], ["O", 0.0521, 0.9032, 0.2664], ["O", 0.664, 0.6773, 0.0243], ["O", 0.0687, 0.1098, 0.1625], ["O", 0.7045, 0.6735, 0.6405], ["O", 0.3807, 0.4427, 0.252], ["O", 0.8038, 0.8703, 0.1702], ["O", 0.4705, 0.4117, 0.006], ["Hf", 0.6113, 0.0105, 0.4965], ["O", 0.194, 0.1672, 0.346], ["O", 0.3969, 0.932, 0.9469], ["O", 0.2851, 0.2258, 0.1212], ["Hf", 0.2425, 0.9442, 0.8412], ["Hf", 0.5454, 0.8082, 0.9943], ["Al", 0.6342, 0.0632, 0.1665], ["O", 0.5931, 0.5116, 0.1862], ["O", 0.2205, 0.5269, 0.6839], ["O", 0.4762, 0.7352, 0.1707], ["Hf", 0.384, 0.1421, 0.7176], ["O", 0.7638, 0.6519, 0.3332], ["O", 0.5327, 0.1822, 0.1276], ["O", 0.3615, 0.7046, 0.5996], ["O", 0.5461, 0.7891, 0.8097], ["Hf", 0.7124, 0.8392, 0.7543]]}, "structure_after_r2scan": {"lattice_angstrom": [[11.454, 0.076, -0.234], [0.076, 11.121, -0.034], [-0.234, -0.034, 11.258]], "sites_fractional": [["O", 0.7253, 0.2944, 0.2446], ["O", 0.2928, 0.9534, 0.1639], ["O", 0.1297, 0.3233, 0.6632], ["Hf", 0.3865, 0.0779, 0.0609], ["Al", 0.3714, 0.3356, 0.9053], ["O", 0.4817, 0.1043, 0.5782], ["O", 0.9757, 0.0526, 0.6901], ["Hf", 0.8902, 0.3348, 0.1871], ["Hf", 0.0056, 0.8932, 0.5956], ["O", 0.5436, 0.66, 0.4197], ["Al", 0.4, 0.6332, 0.4635], ["O", 0.7824, 0.5024, 0.8385], ["O", 0.96, 0.9288, 0.9843], ["Al", 0.4683, 0.3873, 0.3867], ["Hf", 0.4263, 0.5687, 0.122], ["Al", 0.6372, 0.5597, 0.3333], ["Hf", 0.8543, 0.5936, 0.6963], ["O", 0.1421, 0.7623, 0.5524], ["Hf", 0.8238, 0.86, 0.3378], ["O", 0.0347, 0.2698, 0.8538], ["O", 0.3683, 0.9572, 0.7141], ["O", 0.3163, 0.7024, 0.3488], ["Hf", 0.2832, 0.387, 0.5954], ["Hf", 0.0434, 0.0746, 0.3494], ["O", 0.9696, 0.6907, 0.0417], ["O", 0.5488, 0.857, 0.5983], ["O", 0.2104, 0.1064, 0.7542], ["Al", 0.6269, 0.7443, 0.5231], ["O", 0.397, 0.249, 0.3771], ["Hf", 0.0074, 0.3902, 0.5296], ["O", 0.963, 0.7619, 0.4084], ["O", 0.9089, 0.1832, 0.3038], ["O", 0.7197, 0.9985, 0.6614], ["O", 0.0178, 0.6317, 0.7479], ["O", 0.396, 0.4789, 0.4952], ["Hf", 0.8677, 0.3359, 0.8833], ["Hf", 0.8272, 0.1404, 0.646], ["O", 0.6109, 0.4271, 0.4068], ["O", 0.2695, 0.9164, 0.3912], ["O", 0.0859, 0.6292, 0.2712], ["O", 0.1688, 0.3968, 0.4443], ["O", 0.9118, 0.9837, 0.4431], ["O", 0.2951, 0.7567, 0.7944], ["Hf", 0.1162, 0.2361, 0.0175], ["O", 0.2561, 0.6154, 0.104], ["O", 0.3845, 0.336, 0.7466], ["O", 0.719, 0.1729, 0.4999], ["O", 0.407, 0.1767, 0.9062], ["O", 0.7489, 0.0899, 0.0743], ["O", 0.1476, 0.6085, 0.9157], ["Hf", 0.6105, 0.3458, 0.1073], ["Hf", 0.0959, 0.4525, 0.8086], ["O", 0.6884, 0.8557, 0.4394], ["O", 0.2231, 0.3693, 0.9285], ["Hf", 0.0852, 0.5591, 0.0934], ["O", 0.7025, 0.9015, 0.9286], ["O", 0.9608, 0.2219, 0.5461], ["O", 0.193, 0.0653, 0.9778], ["O", 0.4229, 0.6658, 0.9679], ["Al", 0.2722, 0.696, 0.9494], ["Hf", 0.4009, 0.8638, 0.2721], ["O", 0.9418, 0.4049, 0.3567], ["Al", 0.0972, 0.1527, 0.6461], ["O", 0.8341, 0.7203, 0.8536], ["O", 0.692, 0.0492, 0.3141], ["O", 0.5275, 0.9529, 0.1316], ["O", 0.9348, 0.4205, 0.7068], ["O", 0.8948, 0.5213, 0.1657], ["O", 0.2875, 0.2042, 0.5764], ["O", 0.7567, 0.3902, 0.0312], ["O", 0.1245, 0.0415, 0.5229], ["O", 0.9846, 0.4732, 0.9532], ["Hf", 0.1073, 0.9534, 0.0959], ["Hf", 0.3282, 0.0866, 0.446], ["Hf", 0.9256, 0.5874, 0.3432], ["Hf", 0.1497, 0.774, 0.3724], ["O", 0.9378, 0.2534, 0.0407], ["O", 0.1047, 0.3783, 0.1603], ["Al", 0.4373, 0.8133, 0.7022], ["Hf", 0.2455, 0.321, 0.2724], ["O", 0.0956, 0.868, 0.7593], ["Al", 0.2301, 0.6882, 0.6649], ["O", 0.4739, 0.9942, 0.3739], ["Al", 0.7653, 0.1832, 0.3532], ["O", 0.1757, 0.8247, 0.9777], ["O", 0.9173, 0.5531, 0.5243], ["O", 0.7755, 0.2269, 0.7814], ["Al", 0.8138, 0.9544, 0.0335], ["Hf", 0.0139, 0.7599, 0.8801], ["O", 0.8743, 0.8131, 0.6612], ["Hf", 0.811, 0.5928, 0.9964], ["O", 0.0685, 0.9063, 0.2671], ["O", 0.6675, 0.6764, 0.0284], ["O", 0.0711, 0.1125, 0.1609], ["O", 0.6978, 0.6747, 0.6422], ["O", 0.3789, 0.4444, 0.2591], ["O", 0.8112, 0.8738, 0.1689], ["O", 0.4656, 0.412, 0.0093], ["Hf", 0.6115, 0.0167, 0.499], ["O", 0.195, 0.1667, 0.3485], ["O", 0.3932, 0.93, 0.9484], ["O", 0.2848, 0.2253, 0.1249], ["Hf", 0.2404, 0.9444, 0.8392], ["Hf", 0.5458, 0.8058, 0.9972], ["Al", 0.6355, 0.063, 0.1649], ["O", 0.5909, 0.506, 0.1897], ["O", 0.2138, 0.5318, 0.682], ["O", 0.4811, 0.7328, 0.1766], ["Hf", 0.3819, 0.1432, 0.7206], ["O", 0.7613, 0.6524, 0.3321], ["O", 0.5317, 0.1833, 0.1314], ["O", 0.3715, 0.7037, 0.5986], ["O", 0.5489, 0.7872, 0.8124], ["Hf", 0.7124, 0.839, 0.7587]]}, "run_times": ["r²SCAN and HSE06 on the channel's crystal in our DFT code (8 atoms): 46 s on 16 vCPUs (Intel Xeon).", "melt, quench and vibrations of the glass with PET-MAD, 6 runs (114 atoms): 2,317 to 2,909 s each on 4 vCPUs (AMD EPYC).", "r²SCAN relaxation of the glass in our DFT code, 6 runs (114 atoms): 196 to 564 s each on 16 vCPUs (AMD EPYC, Intel Xeon).", "levels of the glass in our DFT code, once with HSE06 and twice with dielectric-dependent PBE0, 6 runs (114 atoms): 466 to 752 s each on 16 vCPUs (AMD EPYC).", "melt and quench of the insulator on the channel with PET-MAD, 10 runs (234 atoms): 671 to 1,952 s each on 16 vCPUs (AMD EPYC, Intel Xeon).", "r²SCAN relaxation of the stack in our DFT code, 10 runs (234 atoms): 262 to 529 s each on 16 vCPUs (AMD EPYC, Intel Xeon)."]}